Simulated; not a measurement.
{"formula": "PtSe2", "space_group": "P-3m1", "property": "relaxed structure and ground state", "method": {"name": "OFR2", "program": "VASP 6.6.1", "in_general": "The crystal is relaxed with density functional theory in VASP, a plane-wave PAW code, using OFR2, a meta-GGA functional that takes the density's Laplacian in place of the orbitals' kinetic energy, with spin. DFT starts from a learned potential's guess (PET-MAD or PET-OMat) where that lies near the starting structure, and from the starting structure too where the guess goes far. A few collinear magnetic orders are tried wherever a moment survives, and the relaxation keeps the starting symmetry unless such an order lowers it. All this is at 0 K, for perfectly ordered crystals, without zero-point energy, spin–orbit coupling, a Hubbard U or long-range dispersion forces. VASP gives the energies, forces and stresses, and our own optimiser moves the atoms and the cell, with the stress corrected for the finite cutoff. In our tests 14 of 17 magnets with up to four atoms gave a result, for 4 to 38 core-hours each, and most larger ones hadn't after three hours on 16 CPUs. Its stress missed its energy's slope by enough to move the volumes of elemental H, Mn and Fe by 4 to 5%, and its forces on Zr were noisy by up to 0.08 eV/Å. Two elements that it doesn't take here converged in it to energies that seem too low by over 0.1 eV per atom, and a compound could do the same.", "caveats": ["In our tests this functional took one or more elements, which it isn't run on, to energies that seem too low by over 0.1 eV per atom. A compound could do the same."]}, "values": {"volume_Å3_per_atom": 20.97, "density_g_per_cm3": 9.32, "formation_energy_eV_per_atom": -0.435, "band_gap_eV": 0.0, "magnetic_order": "none"}, "structure": {"cell": {"a": 3.734, "c": 5.209}, "sites": [["Pt", "1a", 0, 0, 0], ["Se", "2d", "1/3", "2/3", 0.2477]], "relaxed_in": "OFR2", "starting_structure": "a measured one from the Crystallography Open Database", "before_relaxation": {"space_group": "P-3m1", "cell": {"a": 3.731, "c": 5.072}, "sites": [["Pt", "1a", 0, 0, 0], ["Se", "2d", "1/3", "2/3", 0.25]]}}, "measured": ["Measured at an unlisted temperature: a = 3.731 Å and c = 5.072 Å (Zeitschrift für Physikalische Chemie, Abteilung B: Chemie der Elementarprozesse, Aufbau der Materie 2, 349, 1929; COD 1539198). Cells that old were often given in kX units, and so may be 0.2% too short. The relaxed volume is 2.9% larger. In the measured cell, the relaxed fractional coordinates put every atom within 0.02 Å of its measured place."], "notes_on_the_results": {"notes": ["Relaxed PtSe₂: space group P-3m1, 3 atoms in the primitive cell, 20.97 Å³ per atom, 9.32 g/cm³", "Neighbours: Pt has 6 Se at 2.51 Å [PtSe₆ octahedron, angles 84 to 96°]. Se has 3 Pt at 2.51 Å. The shortest Pt–Pt distance is 3.73 Å.", "The strongest bonds, judged by their lengths, form layers, and the shortest contact between those is Se–Se at 3.40 Å.", "Formation energy: −0.435 eV per atom, from fcc Pt (space group Fm-3m) and trigonal Se (space group P3_121).", "Magnetism: no moments. No lower state came from starting with parallel spins.", "Band gap (OFR2): none, as the valence and conduction bands overlap, by at least 0.32 eV. The density of states at the Fermi level, averaged over about 0.1 eV, is 0.12 per eV per atom."]}, "run_times": {"this_calculation": ["VASP, OFR2 single point, 3 runs (3 atoms, light settings): from 32 s (450 k-points) to 47 s (450 k-points, spin-polarised) on 4 vCPUs (AMD EPYC), summing to 2.0 min.", "The learned potential PET-OMat, finite-difference Hessian to precondition DFT's relaxation, 3 runs (3 atoms): 7 to 9 s each on 4 vCPUs (AMD EPYC), summing to 24 s.", "VASP, OFR2 relaxation, 2 runs (3 atoms): 1.8 min (384 k-points, 3 steps) and 3.1 min (144 k-points, 6 steps) on 4 vCPUs (AMD EPYC).", "VASP, OFR2 relaxation (3 atoms, 1,960 k-points, 3 steps): 3.1 min on 16 vCPUs (AMD EPYC).", "VASP, OFR2 single point with band energies (3 atoms, 864 k-points, bands at 985 k-points): 3.8 min on 16 vCPUs (AMD EPYC).", "Together these used 2.3 vCPU-hours."]}}